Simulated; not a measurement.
{"formula": "Mg2B2O5", "space_group": "P-1", "property": "point defect", "of": {"defect": "O vacancy", "site": ["O", "2i", 0.0632, 0.8618, 0.3001]}, "method": {"name": "r²SCAN supercell at one k-point, searched from several starting structures in PBEsol, corrected for its size, and set against HSE06's band edges", "program": "VASP 6.6.1, with our DFT code for the band edges and the permittivity, and pydefect 0.10.1 for the correction", "known_error": "Seven anion vacancies' levels were 0.6 eV from measured ones on average; formation energies were 0.5 eV off for Schottky and Frenkel pairs, nearly all in halides, and a like calculation of neutral oxygen vacancies was 0.8 eV off."}, "notes": ["The remaining notes are on the crystal's structure and ground state.", "The gap in r²SCAN is typically 20 to 30% too narrow, by our tests."], "caution": "Some of these results are doubtful; see the notes after them.", "structure": {"cell": {"a": 3.111, "b": 6.162, "c": 9.202, "alpha": 104.43, "beta": 90.26, "gamma": 92.08}, "sites": [["Mg", "2i", 0.2313, 0.2098, 0.3543], ["Mg", "2i", 0.2657, 0.6271, 0.8973], ["B", "2i", 0.1644, 0.1205, 0.8308], ["B", "2i", 0.1995, 0.6817, 0.3569], ["O", "2i", 0.0632, 0.8618, 0.3001], ["O", "2i", 0.2357, 0.3042, 0.9466], ["O", "2i", 0.2416, 0.4775, 0.2583], ["O", "2i", 0.2708, 0.7249, 0.5053], ["O", "2i", 0.2771, 0.9069, 0.8197]], "relaxed_in": "r²SCAN", "starting_structure": "a measured one from the Crystallography Open Database"}, "values": {"host_band_gap_eV": 7.17, "stable_charges": [2, 0, -1, -2], "transition_levels": [{"charges": "+2/0", "above_valence_band_eV": 3.02, "below_conduction_band_eV": 4.15}, {"charges": "0/-1", "above_valence_band_eV": 5.81, "below_conduction_band_eV": 1.37}, {"charges": "-1/-2", "above_valence_band_eV": 6.22, "below_conduction_band_eV": 0.96}], "formation_energy_with_fermi_level_at_valence_band_top_eV": {"+2": -4.27, "+1": -0.75, "0": 1.77, "-1": 7.58, "-2": 13.8}, "formation_energy_with_fermi_level_in_mid_gap_eV": 1.77, "growth_for_these_energies": {"favours_the_defect": "most", "chemical_potentials_from_elements_at_0_K_eV": {"O": -4.4}, "in_equilibrium_with": ["solid Mg₃(BO₃)₂ from the Materials Project", "solid B₆O from the Materials Project"]}, "opposite_growth": {"chemical_potentials_from_elements_at_0_K_eV": {"O": -1.1}, "in_equilibrium_with": ["O₂ gas at 1000 K and 1 bar"], "adds_to_formation_energy_eV": 3.3}, "unpaired_electrons": {"+2": 0, "0": 0, "-1": 1, "-2": 0}, "capture_of_a_carrier": {"charge_before": 2, "captures": "electron", "zero_phonon_line_eV": 3.66, "relaxation_energy_eV": 2.46, "mean_phonon_energy_meV": 51, "huang_rhys_factor": 48.1, "classical_barrier_to_nonradiative_capture_eV": 0.14, "emission_peak_if_radiative_eV": 1.19, "emission_width_at_300_K_eV": 0.96}}, "ground_state": {"method": "r²SCAN", "program": "our DFT code", "energy_above_hull_meV_per_atom": 0, "magnetic_order": "none"}, "notes_on_the_results": {"notes": ["Charges from +2 to −2 were calculated, in a supercell of 108 atoms whose images lie 10.3 Å apart. There, at one mean-value k-point, away from Γ, VASP relaxed 15 defect structures with PBEsol, and then, with r²SCAN, the best at each charge that the defect held. A relaxation stops, often at its first step in the second functional, once it is predicted to gain under 4 meV more in the first or 8 meV in the second, and that gain is counted. One that runs out of steps may have up to 50 meV left. The size correction (after Kumagai and Oba) uses a static permittivity of 6.2 to 7.3 by axis. Of three sites it is on the one that is lowest at a charge of +2, by 0.22 and 0.69 eV in PBEsol. Its other charges were started only there, and on another site its levels may differ. Of the five sites that O has, only three were calculated.", "Aligned by the mean electrostatic potential, HSE06's valence-band top lies 0.91 eV below r²SCAN's, and its conduction-band bottom 0.25 eV above r²SCAN's, whose gap is 6.02 eV with the supercell's settings. Unless it is said below, a deep level stays put while those edges move, so its depth changes by that edge's shift.", "The level (+2/0) takes more than one electron at once (negative U), and there the charge +1 lies 0.50 eV higher.", "At a charge of +2, its 2 nearest B (at first 1.42 Å away) move about 0.6 Å outwards. At a charge of 0, its 2 nearest B (at first 1.42 Å away) move about 0.3 Å inwards. At a charge of −1, with one unpaired electron and 40% of the atoms' spin on two B, its 2 nearest B (at first 1.42 Å away) move about 0.35 Å inwards. At a charge of −2, its 2 nearest B (at first 1.42 Å away) move about 0.4 Å inwards.", "At a charge of +2 the defect can capture an electron from the conduction-band bottom, which frees 3.66 eV. The atoms then move, by 3.2 amu^½ Å in mass-weighted distance, and give 2.46 eV to phonons, so the emission peaks at 1.19 eV. Of that relaxation, 0.41 eV is the correction for the cell's size, mostly for the ions' polarisation beyond it. The motion and its forces are only those within the cell. By the forces that set off that motion, the phonons' mean energy is 51 meV, and so the Huang–Rhys factor is 48. That makes the band 0.84 eV wide at half its height in the cold, and 0.96 eV at 300 K. The two states' parabolas cross 0.14 eV up, which is the classical barrier to capture without light. Any error in HSE06's gap passes into these energies. This capture is at the level (+2/+1), 3.52 eV above the valence-band top and 3.66 eV below the conduction-band bottom. That isn't among the levels above, since the state at a charge of +1 misses being stable by 0.50 eV where it comes nearest. In that state, with one unpaired electron and 89% of the atoms' spin on two B and four O, its 2 nearest B (at first 1.42 Å away) move about 0.05 Å outwards. Stiff modes rule the phonons' mean energy, so the Huang–Rhys factor is a lower bound. The electron is taken from its band's edge, though by this method it first traps itself in this crystal, by 1.06 eV, which would lower the zero-phonon line by as much. In our tests in GaN, this method's emission peaks were 0.15 to 0.9 eV too low.", "O₂ is taken as no richer than at 1000 K and 1 bar, and all else is at 0 K. With the Fermi level less than 2.13 eV above the valence-band top, or less than 0.28 eV below the conduction-band bottom, its energy is below zero, so it would form until it had pushed the Fermi level back.", "By this method, the last electron at a charge of −2 is bound hardly more deeply, if at all, than one that traps itself in the perfect crystal, which gains 1.06 eV with its self-interaction avoided. So it may belong or pass to the host, and that charge may not be stable. HSE06 often makes so wide a gap too narrow, by a few tenths of an eV or, in the widest, by over 2 eV, so levels may lie further from one edge or both than is given, and one just inside the true gap may be missed. The edges' error also passes into the formation energies of charged states, and of those with a shallow or localised carrier."]}, "run_times": {"this_property": ["Our DFT code, r²SCAN single point (18 atoms, 60 k-points): 12 s on 4 vCPUs (AMD EPYC).", "Our DFT code, HSE06 single point with band energies (18 atoms, 30 k-points, bands at 1 k-point): 47 s on 16 vCPUs (AMD EPYC).", "Our DFT code, r²SCAN single point with band energies (18 atoms, 120 k-points, bands at 4 k-points): 9 s on 16 vCPUs (AMD EPYC).", "Our DFT code, r²SCAN DFPT Γ-point phonons, permittivity and Born charges with their ground state (18 atoms, 60 k-points, further k-points of its own for the field's response): 32 s on 16 vCPUs (AMD EPYC).", "pydefect, finite-size charge corrections, 18 runs: 2 to 4 s each on 4 vCPUs, summing to 45 s.", "Its runs, timed or not, include those on the perfect crystal, and any on an element, but not those behind its hull of competing phases."]}}